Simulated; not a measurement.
{"formula": "ScIr", "space_group": "Pm-3m", "property": "orbital make-up of the electronic states", "method": {"name": "r²SCAN, with Löwdin's projections of the states", "program": "our DFT code", "known_error": "In our tests on 61 crystals, our DFT code and VASP agreed within 0.05 eV on a centre and 1 point on a share nine times in ten, but another choice of orbitals often changes a share by 10 to 60% of itself, and typically moves a centre by 0.1 eV, or by 0.3 for an early metal's d and 0.7 for a metal's p."}, "notes": ["Our DFT code projects the states on free atoms' orbitals, made orthogonal by Löwdin's method, and our own script averages over energy, so counts and shares are approximate.", "A shell's centre is the mean energy of the middle 80% of its filled states, over all its element's atoms, and its marks are the means around their 10% and 90% points. Its count includes its share of the bonds, so a formally empty shell has one too.", "Energies are from the Fermi level, and states are counted down to −12 eV, or −17 for Sc 3d. A shell may have gaps between its marks, so its centre is a mean and needn't be a level. Weight in a distant band can pull a mark far out, and the centre too.", "Densities of states are of both spins, and are converged to about 5%, except beside narrow peaks and in dips. Those at the Fermi level are averaged over about 0.1 eV, so beside a steep edge they take in its tail.", "The rest of the states lies in shells that aren't named, such as most elements' outer s, or in no orbital, as between the atoms. Most metals' empty p shells aren't projected on, so their neighbours' counts and shares take in part of that weight.", "The d shell of Sc is wide enough to take in part of the neighbours' states, so its weight in the filled states and at the Fermi level can be too high.", "These states are calculated without spin–orbit coupling, which would split Ir 5d."], "values": {"filled_shells": {"Sc 3d": {"electrons_per_atom": 1.9, "centre_eV": -3.17, "lower_mark_eV": -5.1, "upper_mark_eV": -1.2}, "Ir 5d": {"electrons_per_atom": 8.1, "centre_eV": -3.26, "lower_mark_eV": -4.7, "upper_mark_eV": -1.9}}, "states_at_the_fermi_level_per_eV_per_atom": 0.19, "mean_states_per_eV_per_atom_in_ranges_from_the_fermi_level": {"−1.5 to 0 eV": 0.28, "−0.3 to 0 eV": 0.11, "0 to 0.3 eV": 0.36, "0 to 1.5 eV": 0.7}, "shares_at_the_fermi_level_percent": {"Ir 5d": 65, "Sc 3d": 19, "the rest": 16}, "states_at_the_fermi_level_per_eV_per_atom_of_its_element": {"Sc 3d": 0.069, "Ir 5d": 0.24}}, "structure": {"cell": {"a": 3.212}, "sites": [["Sc", "1a", 0, 0, 0], ["Ir", "1b", 0.5, 0.5, 0.5]], "relaxed_in": "r²SCAN", "starting_structure": "a measured one from the Crystallography Open Database"}, "ground_state": {"method": "r²SCAN", "program": "our DFT code", "energy_above_hull_meV_per_atom": 0, "magnetic_order": "none"}, "notes_on_the_results": {"notes": ["Within 1.5 eV of the Fermi level the density of states, per eV and atom and averaged over about 0.1 eV, is highest (0.97) at the upper end of that range. Within 1.5 eV of the Fermi level it is lowest (0.097) at −0.25 eV."]}, "run_times": {"this_property": ["Our DFT code, r²SCAN single point with density of states (2 atoms, 11×11×11 k-mesh, 20×20×20 k-mesh for the density of states): 3 s on 4 vCPUs (AMD EPYC)."]}}